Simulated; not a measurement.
{"formula": "Fe4O3F5", "space_group": "P-1", "property": "orbital make-up of the electronic states", "method": {"name": "r²SCAN+U (U = 2.5 eV on Fe), with Löwdin's projections of the states", "program": "our DFT code", "known_error": "In our tests on eleven compounds of Cr to Ni, VASP's U, which acts on other orbitals than our DFT code's, gave the d states 1 to 9 points more of the valence edge, in one made the lowest empty state another band's, and moved the d states' centre up by up to 0.4 eV and the anion's p down by up to 0.6 in the five where those were compared, while another choice of orbitals often changes a share by 10 to 60% of itself."}, "notes": ["Our DFT code projects the states on free atoms' orbitals, made orthogonal by Löwdin's method, and our own script averages over energy, so counts and shares are approximate.", "A shell's centre is the mean energy of the middle 80% of its filled states, over all its element's atoms, and its marks are the means around their 10% and 90% points. Its count includes its share of the bonds, so a formally empty shell has one too.", "What a shell has below the lowest energy that is counted, as in the 2s bands of N, O and F, is left out, so its count can be short.", "Energies are from the valence-band top, and states are counted down to −12 eV. A shell may have gaps between its marks, so its centre is a mean and needn't be a level. Weight in a distant band can pull a mark far out, and the centre too.", "The U lowers the filled states of the shell that it acts on and raises the empty ones, so these figures depend on its size.", "The shares of the highest filled and the lowest empty state are means over any states that are degenerate with them. Those within 0.3 eV can differ, since a flatter band nearby can outweigh that state.", "The rest of the states lies in shells that aren't named, such as most elements' outer s, or in no orbital, as between the atoms. Most metals' empty p shells aren't projected on, so their neighbours' counts and shares take in part of that weight.", "The remaining notes are on the crystal's structure and ground state.", "In our tests on five chlorides and bromides, the gap in r²SCAN with a U was up to 1.5 eV too narrow. We have tested no fluoride, whose gap may be several eV too narrow.", "r²SCAN+U can choose the wrong magnetic order, or give one to a crystal that really has none."], "caution": "The crystal's structure or ground state is in some doubt; see the notes after the results.", "structure": {"cell": {"a": 4.663, "b": 7.683, "c": 7.839, "alpha": 105.33, "beta": 90.08, "gamma": 90.61}, "sites": [["Fe", "1a", 0, 0, 0], ["Fe", "1g", 0, 0.5, 0.5], ["Fe", "2i", 0.0471, 0.2611, 0.7398], ["Fe", "2i", 0.4415, 0.1334, 0.3604], ["Fe", "2i", 0.4811, 0.3663, 0.0997], ["O", "2i", 0.1956, 0.277, 0.5219], ["O", "2i", 0.2974, 0.4097, 0.8985], ["O", "2i", 0.2961, 0.154, 0.1411], ["F", "2i", 0.2028, 0.7723, 0.0524], ["F", "2i", 0.2128, 0.0269, 0.7541], ["F", "2i", 0.2155, 0.5343, 0.2722], ["F", "2i", 0.2991, 0.9001, 0.4011], ["F", "2i", 0.3051, 0.6628, 0.6714]], "relaxed_in": "r²SCAN+U (U = 2.5 eV on Fe)", "starting_structure": "a calculated one from the Materials Project"}, "values": {"filled_shells": {"Fe 3d": {"electrons_per_atom": 5.8, "centre_eV": -6.02, "lower_mark_eV": -8.5, "upper_mark_eV": -1.8}, "O 2p": {"electrons_per_atom": 5.2, "centre_eV": -3.67, "lower_mark_eV": -7.0, "upper_mark_eV": -1.9}, "F 2p": {"electrons_per_atom": 5.7, "centre_eV": -5.73, "lower_mark_eV": -7.9, "upper_mark_eV": -3.8}}, "shares_within_0.3_eV_of_the_valence_band_top_percent": {"Fe 3d": 95, "F 2p": 4, "O 2p": 1, "the rest": 1}, "shares_within_0.3_eV_of_the_conduction_band_bottom_percent": {"Fe 3d": 92, "O 2p": 4, "F 2p": 2, "the rest": 1}, "shares_of_the_highest_filled_state_percent": {"Fe 3d": 94, "F 2p": 5, "O 2p": 1}, "shares_of_the_lowest_empty_state_percent": {"Fe 3d": 96, "O 2p": 2, "F 2p": 2, "the rest": 1}, "other_spins_edge_below_the_valence_band_top_eV": 1.0, "other_spins_edge_above_the_conduction_band_bottom_eV": 0.15, "top_and_bottom_have_opposite_spins": true}, "ground_state": {"method": "r²SCAN+U", "program": "our DFT code", "energy_above_hull_meV_per_atom": 34, "magnetic_order": "ferrimagnetic"}, "notes_on_the_results": {"notes": ["The remaining notes are on the crystal's structure and ground state.", "The electrons with a U may settle in several states, and this is the lowest that a search found in this cell."]}, "run_times": {"this_property": ["Our DFT code, r²SCAN+U single point with density of states (24 atoms, 96 k-points, 768-point k-mesh for the density of states, spin-polarised): 5.9 min on 16 vCPUs (Intel Xeon)."]}}